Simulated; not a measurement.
{"subject": "A step of wet etching: the Ge–O bond of Ge(OH)₃–OSiH₃, attacked in water by HF with H₃O⁺, with 3 further water molecules", "context": "The cluster is a free molecule that stands for one site of SiGe's oxide, with no lattice to hold it. The etchant is met in acidified HF. Clusters and etchants are crossed systematically, so this needn't be a workable etch, and one step's rate isn't a film's etch rate.", "cluster_smiles": "[OH][Ge:1]([OH])([OH])[O:2][SiH3]", "etchant_smiles": "[FH:3].[OH3+]", "numbered_atoms": "1 is the centre, 2 leaves it, and 3 or an atom like it attacks. Protons on N, O, S and halogens are free to move, so the names are of the starting forms.", "total_charge": 1, "method": {"search": "A learned potential (OrbMol-v2), with a correction for the solvent that we fitted to DFT, searched at random for the complexes, intermediates and saddles, with protons passing directly or by way of the other molecules. It kept only paths on which the named etchant breaks the named bond, though a water may bind the centre too, and which leave the cluster's other bonds whole. So an attack by another of the molecules, on another bond or on a capping group may be faster. Most of that search ran on a quicker network that we taught to copy the potential, which then refined the lowest. All structures are closed shells, so no path by way of radicals, or of the solid's own electrons and holes, was searched.", "structures_and_vibrations": "B3LYP-D4 in PySCF, in a C-PCM continuum of water with SMD's radii (but at least 2 Å for metals), then converged the lowest candidates, followed each saddle downhill to both its ends by relaxations in short steps, and gave the vibrations, by differences of its forces. Its basis is def2-SVP on H to F, and def2-TZVP on heavier atoms without the main groups' f functions, with diffuse functions on N, chalcogens and halogens. Every structure, vibration and energy here is from DFT or beyond. ", "energies": "Final energies are single points by PySCF, in the def2-TZVPD basis with density fitting, in SMD's continuum of water at 25 °C, with SMD18's radii for Br and I and at least 2 Å for each metal. Elements past Kr have def2's scalar-relativistic core potentials, and there is no other relativity, no spin–orbit coupling and no counterpoise correction. The second continuum is C-PCM, with 1.2 times the van der Waals radii (1.32 Å for H, and at least 2.4 Å for metals) and no surface tensions. The values in a vacuum are on the same structures. There most ions with two or more negative charges don't bind their last electrons, which only the basis holds in. CCSD(T) is a composite estimate of its basis limit in a vacuum, with ωB97M-V's solvation energy added: Hartree–Fock in quadruple zeta, MP2's correlation extrapolated from triple and quadruple zeta (both by PySCF), and Psi4's DLPNO-CCSD(T) less its local MP2 in triple zeta, with its normal cut-offs, but for a tight one on pairs and looser ones on triples. The bases are jun-cc-pV(n+d)Z for H, B to F and Al to Cl, cc-pwCVnZ for the d block, and aug-cc-pwCVnZ less its highest diffuse shell for the heavier p block, with core potentials from Cu on. The d block's outer cores and the heavier p block's d shells are correlated, and other cores are frozen. On 14 small reactions of ours, the local approximation was 0.014 eV (0.6% of their mean size) from canonical CCSD(T) on average, and at most 0.04 eV (3%), and bound every complex a little too weakly.", "charges_and_bond_orders": "Charges, Wiberg's bond orders (both in intrinsic atomic orbitals) and frontier levels are ωB97M-V's in SMD. Atoms are numbered by their lines in that point's own structure, and angles are in degrees.", "free_energies": "A free energy adds to each method's energy the zero-point and thermal terms of a rigid rotor and harmonic oscillator, with Grimme's free-rotor entropy for soft modes, at 1 mol/L. Each state is the lowest arrangement that was found for it, with no symmetry number or entropy of conformers, so values are for one bond. Changes of conformer and of hydrogen bonds, the moves of protons away from an intermediate's centre or within the reactants' and products' complexes, and a metal's uptake of water are all taken to be fast.", "barriers_and_rates": "The barrier is the largest rise in free energy along the path, from the separate reactants, their complex, or any intermediate that is reached before that rise's top. B3LYP-D4, with estimated thermal terms, judges which minima off the path are so reached. But where such a minimum seemed deep enough to raise the barrier, and its way in lay within about 30 kJ/mol of that top, ωB97M-V at 25 °C settles it for all methods. Every method's barrier is along the path that is lowest by ωB97M-V, which needn't be its own lowest. Rates are Eyring's, with no tunnelling or recrossing. The continuum is that of pure water at 25 °C at every temperature, which is a rough stand-in for a hot or concentrated bath, and its own entropy is counted in the energy. Bringing molecules together costs a gas's entropy here, so a barrier from the separate reactants probably grows too fast with temperature, by roughly 15 kJ/mol in 100 K, and these rates give no reliable activation energy."}, "known_errors": "These calculations missed their check against measurements, in every method. On 31 measured rates of molecules in water, ωB97M-V's barriers are 13 kJ/mol (17%) off on average, which is over a hundredfold in rate. It orders 49 of 53 clearly different pairs of molecules' rates rightly, but its differences are about as far off as the measured ones are large. Against 19 etch rates of Si, Ge and their compounds, each taken as one site's barrier, it's 27 kJ/mol (30%) off, and orders only 16 of 21 clear pairs rightly, so it doesn't predict selectivities. Its 22 activation energies are 30 kJ/mol (51%) too low on average. No molecule tested an oxidation, fluoride's attack on Si, or any bond of Si or Ge but Si–O, and nothing tested HfO₂, ZrO₂, a low-k film or any III–V compound but AlN. In our own tests, three new searches in place of the one, with an earlier and less thorough way of following them up, moved 102 barriers by 4 kJ/mol (6%) on average, 13 of them by over 10, and by at most 26. Converging and vibrating the structures again in a triple-zeta basis on every atom moved 21 smaller cases' barriers by 1.2 kJ/mol (1.4%) on average, and by at most 4. The forces leave out the grid's response. Adding it, on a finer grid, moved 34 structures' free energies by 0.3 kJ/mol on average (0.4% of a typical barrier), and by at most 3.", "separate_reactants": {"about": "The zero of every level is the cluster alone at 1 mol/L, and the etchant together with its waters at 1 mol/L, each in the continuum. That leaves out the coming together of HF and H₃O⁺ from a dilute bath, whose free energy is +21 kJ/mol by ωB97M-V at 1 mol/L, from three waters round each.", "cluster": {"centre": "Ge2", "centre's_charge": 1.8, "centre's_neighbours": [{"atoms": "Ge2–O5", "group": "O(Si), which leaves", "length_ang": 1.762, "bond_order": 0.74, "charge": -0.98, "hydrogen_bonds_accepted": 0}, {"atoms": "Ge2–O1", "group": "OH", "length_ang": 1.772, "bond_order": 0.78, "charge": -0.86, "hydrogen_bonds_accepted": 0, "angle_from_the_leaving_atom": 102}, {"atoms": "Ge2–O3", "group": "OH", "length_ang": 1.771, "bond_order": 0.78, "charge": -0.87, "hydrogen_bonds_accepted": 0, "angle_from_the_leaving_atom": 113}, {"atoms": "Ge2–O4", "group": "OH", "length_ang": 1.771, "bond_order": 0.78, "charge": -0.87, "hydrogen_bonds_accepted": 0, "angle_from_the_leaving_atom": 112}], "highest_filled_eV": -11.138, "lowest_empty_eV": 0.47, "imaginary_modes_counted_as_real_per_cm": ["2i"]}, "etchant_with_its_waters": {"molecules": "HF + H₃O⁺ + 3 H₂O", "highest_filled_eV": -12.274, "imaginary_modes_counted_as_real_per_cm": ["30i"]}}, "mechanism": "associative: the centre takes a new group, and the bond breaks afterwards", "lowest_path_found": [{"point": "the reactants' complex", "molecules": "GeSiH₆O₄ + HF + H₃O⁺ + 3 H₂O", "free_energy_at_25_C_kJ_per_mol": {"ωB97M-V": 25.2, "PBE0-D3(BJ)": 20.6, "r²SCAN-D4": 22.6, "LC-ωPBE-D3(BJ)": 27.7, "CCSD(T)": 26.5, "ωB97M-V in C-PCM": 33.4}, "energy_without_thermal_terms_by_ωB97M-V_kJ_per_mol": -48.2, "centre": "Ge2", "centre's_charge": 1.8, "centre's_neighbours": [{"atoms": "Ge2–O5", "group": "O(Si), which leaves", "length_ang": 1.752, "bond_order": 0.78, "charge": -0.97, "hydrogen_bonds_accepted": 0}, {"atoms": "Ge2–O1", "group": "OH", "length_ang": 1.798, "bond_order": 0.7, "charge": -0.82, "hydrogen_bonds_accepted": 1, "angle_from_the_leaving_atom": 110}, {"atoms": "Ge2–O3", "group": "OH", "length_ang": 1.756, "bond_order": 0.83, "charge": -0.87, "hydrogen_bonds_accepted": 0, "angle_from_the_leaving_atom": 107}, {"atoms": "Ge2–O4", "group": "OH", "length_ang": 1.775, "bond_order": 0.76, "charge": -0.83, "hydrogen_bonds_accepted": 1, "angle_from_the_leaving_atom": 107}]}, {"point": "saddle 1", "what": "Between the two ends of its descents, Ge2–F7 forms and H18 moves from F7 to O11.", "unstable_mode_per_cm": "134i", "that_mode_mostly_changes": ["Ge2–F7", "O11–H18", "F7–H18"], "free_energy_at_25_C_kJ_per_mol": {"ωB97M-V": 38.5, "PBE0-D3(BJ)": 40.8, "r²SCAN-D4": 33.7, "LC-ωPBE-D3(BJ)": 46.0, "CCSD(T)": 47.4, "ωB97M-V in C-PCM": 44.2}, "energy_without_thermal_terms_by_ωB97M-V_kJ_per_mol": -39.2, "centre": "Ge2", "centre's_charge": 1.77, "centre's_neighbours": [{"atoms": "Ge2–O5", "group": "O(Si), which leaves", "length_ang": 1.794, "bond_order": 0.68, "charge": -0.97, "hydrogen_bonds_accepted": 1}, {"atoms": "Ge2–O1", "group": "OH", "length_ang": 1.787, "bond_order": 0.74, "charge": -0.82, "hydrogen_bonds_accepted": 1, "angle_from_the_leaving_atom": 102}, {"atoms": "Ge2–O3", "group": "OH", "length_ang": 1.79, "bond_order": 0.73, "charge": -0.81, "hydrogen_bonds_accepted": 1, "angle_from_the_leaving_atom": 99}, {"atoms": "Ge2–O4", "group": "OH", "length_ang": 1.768, "bond_order": 0.8, "charge": -0.85, "hydrogen_bonds_accepted": 0, "angle_from_the_leaving_atom": 101}, {"atoms": "Ge2–F7", "group": "FH", "length_ang": 2.409, "bond_order": 0.15, "charge": -0.57, "hydrogen_bonds_accepted": 0, "angle_from_the_leaving_atom": 178}], "other_changing_bonds": [{"atoms": "F7–H18", "length_ang": 1.108, "bond_order": 0.44}, {"atoms": "O11–H18", "length_ang": 1.248, "bond_order": 0.38}]}, {"point": "intermediate 1", "what": "an adduct", "molecules": "GeSiH₆O₄F⁻ + 2 H₃O⁺ + 2 H₂O", "free_energy_at_25_C_kJ_per_mol": {"ωB97M-V": 29.4, "PBE0-D3(BJ)": 31.8, "r²SCAN-D4": 22.3, "LC-ωPBE-D3(BJ)": 36.6, "CCSD(T)": 45.9, "ωB97M-V in C-PCM": 40.1}, "energy_without_thermal_terms_by_ωB97M-V_kJ_per_mol": -61.6, "centre": "Ge2", "centre's_charge": 1.77, "centre's_neighbours": [{"atoms": "Ge2–O5", "group": "O(Si), which leaves", "length_ang": 1.861, "bond_order": 0.57, "charge": -0.98, "hydrogen_bonds_accepted": 1}, {"atoms": "Ge2–O1", "group": "OH", "length_ang": 1.826, "bond_order": 0.66, "charge": -0.81, "hydrogen_bonds_accepted": 1, "angle_from_the_leaving_atom": 91}, {"atoms": "Ge2–O3", "group": "OH", "length_ang": 1.826, "bond_order": 0.66, "charge": -0.81, "hydrogen_bonds_accepted": 1, "angle_from_the_leaving_atom": 91}, {"atoms": "Ge2–O4", "group": "OH", "length_ang": 1.795, "bond_order": 0.74, "charge": -0.86, "hydrogen_bonds_accepted": 0, "angle_from_the_leaving_atom": 91}, {"atoms": "Ge2–F7", "group": "F", "length_ang": 1.876, "bond_order": 0.48, "charge": -0.65, "hydrogen_bonds_accepted": 0, "angle_from_the_leaving_atom": 179}]}, {"point": "saddle 2", "what": "Between the two ends of its descents, H21 moves from O8 to O5.", "unstable_mode_per_cm": "484i", "that_mode_mostly_changes": ["O5–H21", "O8–H21"], "free_energy_at_25_C_kJ_per_mol": {"ωB97M-V": 21.3, "PBE0-D3(BJ)": 23.6, "r²SCAN-D4": 11.9, "LC-ωPBE-D3(BJ)": 27.9, "CCSD(T)": 37.2, "ωB97M-V in C-PCM": 28.7}, "energy_without_thermal_terms_by_ωB97M-V_kJ_per_mol": -58.6, "note": "By ωB97M-V, with the thermal terms, it lies under a neighbouring minimum, and so is no barrier from that side.", "centre": "Ge2", "centre's_charge": 1.77, "centre's_neighbours": [{"atoms": "Ge2–O5", "group": "O(Si), which leaves", "length_ang": 1.938, "bond_order": 0.47, "charge": -0.9, "hydrogen_bonds_accepted": 1}, {"atoms": "Ge2–O1", "group": "OH", "length_ang": 1.803, "bond_order": 0.71, "charge": -0.83, "hydrogen_bonds_accepted": 1, "angle_from_the_leaving_atom": 89}, {"atoms": "Ge2–O3", "group": "OH", "length_ang": 1.812, "bond_order": 0.68, "charge": -0.81, "hydrogen_bonds_accepted": 1, "angle_from_the_leaving_atom": 91}, {"atoms": "Ge2–O4", "group": "OH", "length_ang": 1.784, "bond_order": 0.76, "charge": -0.85, "hydrogen_bonds_accepted": 0, "angle_from_the_leaving_atom": 88}, {"atoms": "Ge2–F7", "group": "F", "length_ang": 1.87, "bond_order": 0.47, "charge": -0.6, "hydrogen_bonds_accepted": 1, "angle_from_the_leaving_atom": 179}], "other_changing_bonds": [{"atoms": "O5–H21", "length_ang": 1.219, "bond_order": 0.4}, {"atoms": "O8–H21", "length_ang": 1.198, "bond_order": 0.43}]}, {"point": "intermediate 2", "what": "an adduct", "molecules": "GeSiH₇O₄F + H₃O⁺ + 3 H₂O", "free_energy_at_25_C_kJ_per_mol": {"ωB97M-V": 18.9, "PBE0-D3(BJ)": 24.6, "r²SCAN-D4": 15.6, "LC-ωPBE-D3(BJ)": 27.8, "CCSD(T)": 31.3, "ωB97M-V in C-PCM": 22.7}, "energy_without_thermal_terms_by_ωB97M-V_kJ_per_mol": -64.7, "centre": "Ge2", "centre's_charge": 1.79, "centre's_neighbours": [{"atoms": "Ge2–O5", "group": "OH(Si), which leaves", "length_ang": 1.999, "bond_order": 0.4, "charge": -0.84, "hydrogen_bonds_accepted": 0}, {"atoms": "Ge2–O1", "group": "OH", "length_ang": 1.804, "bond_order": 0.7, "charge": -0.81, "hydrogen_bonds_accepted": 1, "angle_from_the_leaving_atom": 90}, {"atoms": "Ge2–O3", "group": "OH", "length_ang": 1.796, "bond_order": 0.72, "charge": -0.83, "hydrogen_bonds_accepted": 1, "angle_from_the_leaving_atom": 88}, {"atoms": "Ge2–O4", "group": "OH", "length_ang": 1.778, "bond_order": 0.77, "charge": -0.85, "hydrogen_bonds_accepted": 0, "angle_from_the_leaving_atom": 85}, {"atoms": "Ge2–F7", "group": "F", "length_ang": 1.849, "bond_order": 0.5, "charge": -0.6, "hydrogen_bonds_accepted": 1, "angle_from_the_leaving_atom": 180}]}, {"point": "saddle 3", "what": "Between the two ends of its descents, Ge2–O5 breaks.", "unstable_mode_per_cm": "56i", "that_mode_mostly_changes": ["Ge2–O5"], "free_energy_at_25_C_kJ_per_mol": {"ωB97M-V": 24.9, "PBE0-D3(BJ)": 28.6, "r²SCAN-D4": 26.8, "LC-ωPBE-D3(BJ)": 33.7, "CCSD(T)": 30.4, "ωB97M-V in C-PCM": 24.1}, "energy_without_thermal_terms_by_ωB97M-V_kJ_per_mol": -51.0, "centre": "Ge2", "centre's_charge": 1.84, "centre's_neighbours": [{"atoms": "Ge2–O5", "group": "OH(Si), which leaves", "length_ang": 2.701, "bond_order": 0.09, "charge": -0.89, "hydrogen_bonds_accepted": 0}, {"atoms": "Ge2–O1", "group": "OH", "length_ang": 1.767, "bond_order": 0.77, "charge": -0.82, "hydrogen_bonds_accepted": 1, "angle_from_the_leaving_atom": 83}, {"atoms": "Ge2–O3", "group": "OH", "length_ang": 1.774, "bond_order": 0.75, "charge": -0.82, "hydrogen_bonds_accepted": 1, "angle_from_the_leaving_atom": 80}, {"atoms": "Ge2–O4", "group": "OH", "length_ang": 1.762, "bond_order": 0.81, "charge": -0.85, "hydrogen_bonds_accepted": 0, "angle_from_the_leaving_atom": 73}, {"atoms": "Ge2–F7", "group": "F", "length_ang": 1.767, "bond_order": 0.61, "charge": -0.58, "hydrogen_bonds_accepted": 0, "angle_from_the_leaving_atom": 173}]}, {"point": "the products' complex", "molecules": "GeH₃O₃F + SiH₄O + H₃O⁺ + 3 H₂O", "free_energy_at_25_C_kJ_per_mol": {"ωB97M-V": 23.9, "PBE0-D3(BJ)": 22.7, "r²SCAN-D4": 22.5, "LC-ωPBE-D3(BJ)": 30.0, "CCSD(T)": 25.3, "ωB97M-V in C-PCM": 31.8}, "energy_without_thermal_terms_by_ωB97M-V_kJ_per_mol": -51.8, "centre": "Ge2", "centre's_charge": 1.85, "centre's_neighbours": [{"atoms": "Ge2–O5", "group": "OH(Si), which leaves", "length_ang": 3.522, "bond_order": 0, "charge": -0.89, "hydrogen_bonds_accepted": 1}, {"atoms": "Ge2–O1", "group": "OH", "length_ang": 1.774, "bond_order": 0.76, "charge": -0.83, "hydrogen_bonds_accepted": 1}, {"atoms": "Ge2–O3", "group": "OH", "length_ang": 1.761, "bond_order": 0.8, "charge": -0.84, "hydrogen_bonds_accepted": 1}, {"atoms": "Ge2–O4", "group": "OH", "length_ang": 1.755, "bond_order": 0.83, "charge": -0.84, "hydrogen_bonds_accepted": 0}, {"atoms": "Ge2–F7", "group": "F", "length_ang": 1.757, "bond_order": 0.64, "charge": -0.57, "hydrogen_bonds_accepted": 0}]}], "barrier": {"at_25_C_kJ_per_mol": {"ωB97M-V": 38.5, "PBE0-D3(BJ)": 40.8, "r²SCAN-D4": 33.7, "LC-ωPBE-D3(BJ)": 46.0, "CCSD(T)": 47.4, "ωB97M-V in C-PCM": 44.2}, "range_over_the_methods_kJ_per_mol": 13.7, "that_range_as_percent_of_ωB97M-V's_barrier": 36, "by_ωB97M-V_it_runs": "from the separate reactants to saddle 1", "its_parts_by_ωB97M-V_kJ_per_mol": {"energy_in_a_vacuum": -101.5, "the_continuum": 62.3, "zero_point_energy": 15.5, "thermal_enthalpy": -4.0, "minus_T_times_entropy": 66.2}, "the_same_rise_by_the_structures'_B3LYP-D4_kJ_per_mol": 34.1}, "rates": [{"celsius": 25, "barrier_by_ωB97M-V_kJ_per_mol": 38.5, "log10_of_the_rate_per_second_with_1_mol_per_L_of_etchant_with_its_parts_together": {"ωB97M-V": 6.0, "PBE0-D3(BJ)": 5.6, "r²SCAN-D4": 6.9, "LC-ωPBE-D3(BJ)": 4.7, "CCSD(T)": 4.5, "ωB97M-V in C-PCM": 5.0}}, {"celsius": 80, "barrier_by_ωB97M-V_kJ_per_mol": 50.8, "log10_of_the_rate_per_second_with_1_mol_per_L_of_etchant_with_its_parts_together": {"ωB97M-V": 5.4, "PBE0-D3(BJ)": 5.0, "r²SCAN-D4": 6.1, "LC-ωPBE-D3(BJ)": 4.3, "CCSD(T)": 4.0, "ωB97M-V in C-PCM": 4.5}}], "other_minima": [{"point": "intermediate 3", "what": "an adduct", "molecules": "GeSiH₇O₄F + H₃O⁺ + 3 H₂O", "free_energy_at_25_C_kJ_per_mol": {"ωB97M-V": 0.0, "PBE0-D3(BJ)": 7.9, "r²SCAN-D4": 0.3, "LC-ωPBE-D3(BJ)": 8.2, "CCSD(T)": 11.6, "ωB97M-V in C-PCM": -0.2}, "energy_without_thermal_terms_by_ωB97M-V_kJ_per_mol": -80.9, "centre": "Ge2", "centre's_charge": 1.79, "centre's_neighbours": [{"atoms": "Ge2–O5", "group": "O(Si), which leaves", "length_ang": 1.778, "bond_order": 0.71, "charge": -0.98, "hydrogen_bonds_accepted": 0}, {"atoms": "Ge2–O1", "group": "OH", "length_ang": 1.808, "bond_order": 0.68, "charge": -0.81, "hydrogen_bonds_accepted": 1, "angle_from_the_leaving_atom": 117}, {"atoms": "Ge2–O3", "group": "OH", "length_ang": 1.783, "bond_order": 0.77, "charge": -0.87, "hydrogen_bonds_accepted": 0, "angle_from_the_leaving_atom": 122}, {"atoms": "Ge2–O4", "group": "OH₂", "length_ang": 1.985, "bond_order": 0.42, "charge": -0.69, "hydrogen_bonds_accepted": 0, "angle_from_the_leaving_atom": 86}, {"atoms": "Ge2–F7", "group": "F", "length_ang": 1.842, "bond_order": 0.51, "charge": -0.62, "hydrogen_bonds_accepted": 0, "angle_from_the_leaving_atom": 94}]}, {"point": "intermediate 4", "what": "an adduct", "molecules": "GeSiH₈O₄F⁺ + 4 H₂O", "free_energy_at_25_C_kJ_per_mol": {"ωB97M-V": 28.0, "PBE0-D3(BJ)": 34.3, "r²SCAN-D4": 25.4, "LC-ωPBE-D3(BJ)": 36.4, "CCSD(T)": 42.3, "ωB97M-V in C-PCM": 27.9}, "energy_without_thermal_terms_by_ωB97M-V_kJ_per_mol": -53.5, "centre": "Ge2", "centre's_charge": 1.81, "centre's_neighbours": [{"atoms": "Ge2–O5", "group": "OH(Si), which leaves", "length_ang": 1.991, "bond_order": 0.41, "charge": -0.83, "hydrogen_bonds_accepted": 0}, {"atoms": "Ge2–O1", "group": "OH₂", "length_ang": 1.85, "bond_order": 0.59, "charge": -0.7, "hydrogen_bonds_accepted": 0, "angle_from_the_leaving_atom": 89}, {"atoms": "Ge2–O3", "group": "OH", "length_ang": 1.788, "bond_order": 0.75, "charge": -0.83, "hydrogen_bonds_accepted": 1, "angle_from_the_leaving_atom": 87}, {"atoms": "Ge2–O4", "group": "OH", "length_ang": 1.773, "bond_order": 0.79, "charge": -0.84, "hydrogen_bonds_accepted": 0, "angle_from_the_leaving_atom": 84}, {"atoms": "Ge2–F7", "group": "F", "length_ang": 1.817, "bond_order": 0.54, "charge": -0.62, "hydrogen_bonds_accepted": 0, "angle_from_the_leaving_atom": 178}]}], "ways_into_side_wells": [{"from": "intermediate 1", "to": "intermediate 3", "point": "saddle 4", "what": "Between the two ends of its descents, H25 moves from O10 to O1.", "unstable_mode_per_cm": "424i", "that_mode_mostly_changes": ["O1–H25", "O10–H25"], "free_energy_at_25_C_kJ_per_mol": {"ωB97M-V": 29.8, "PBE0-D3(BJ)": 32.8, "r²SCAN-D4": 20.9, "LC-ωPBE-D3(BJ)": 36.4, "CCSD(T)": 47.5, "ωB97M-V in C-PCM": 39.7}, "energy_without_thermal_terms_by_ωB97M-V_kJ_per_mol": -51.9, "centre": "Ge2", "centre's_charge": 1.78, "centre's_neighbours": [{"atoms": "Ge2–O5", "group": "O(Si), which leaves", "length_ang": 1.884, "bond_order": 0.54, "charge": -0.96, "hydrogen_bonds_accepted": 1}, {"atoms": "Ge2–O1", "group": "OH", "length_ang": 1.847, "bond_order": 0.6, "charge": -0.75, "hydrogen_bonds_accepted": 1, "angle_from_the_leaving_atom": 92}, {"atoms": "Ge2–O3", "group": "OH", "length_ang": 1.81, "bond_order": 0.7, "charge": -0.84, "hydrogen_bonds_accepted": 1, "angle_from_the_leaving_atom": 90}, {"atoms": "Ge2–O4", "group": "OH", "length_ang": 1.791, "bond_order": 0.76, "charge": -0.86, "hydrogen_bonds_accepted": 0, "angle_from_the_leaving_atom": 90}, {"atoms": "Ge2–F7", "group": "F", "length_ang": 1.856, "bond_order": 0.5, "charge": -0.64, "hydrogen_bonds_accepted": 0, "angle_from_the_leaving_atom": 178}], "other_changing_bonds": [{"atoms": "O1–H25", "length_ang": 1.253, "bond_order": 0.37}, {"atoms": "O10–H25", "length_ang": 1.17, "bond_order": 0.46}]}, {"from": "intermediate 2", "to": "intermediate 4", "point": "saddle 5", "what": "Between the two ends of its descents, H25 moves from O10 to O1.", "unstable_mode_per_cm": "572i", "that_mode_mostly_changes": ["O10–H25", "O1–H25"], "free_energy_at_25_C_kJ_per_mol": {"ωB97M-V": 25.7, "PBE0-D3(BJ)": 30.6, "r²SCAN-D4": 20.8, "LC-ωPBE-D3(BJ)": 33.1, "CCSD(T)": 40.7, "ωB97M-V in C-PCM": 26.2}, "energy_without_thermal_terms_by_ωB97M-V_kJ_per_mol": -51.0, "note": "By ωB97M-V, with the thermal terms, it lies under a neighbouring minimum, and so is no barrier from that side.", "centre": "Ge2", "centre's_charge": 1.8, "centre's_neighbours": [{"atoms": "Ge2–O5", "group": "OH(Si), which leaves", "length_ang": 2.008, "bond_order": 0.39, "charge": -0.83, "hydrogen_bonds_accepted": 0}, {"atoms": "Ge2–O1", "group": "OH₂", "length_ang": 1.826, "bond_order": 0.63, "charge": -0.75, "hydrogen_bonds_accepted": 0, "angle_from_the_leaving_atom": 89}, {"atoms": "Ge2–O3", "group": "OH", "length_ang": 1.792, "bond_order": 0.74, "charge": -0.83, "hydrogen_bonds_accepted": 1, "angle_from_the_leaving_atom": 87}, {"atoms": "Ge2–O4", "group": "OH", "length_ang": 1.776, "bond_order": 0.78, "charge": -0.84, "hydrogen_bonds_accepted": 0, "angle_from_the_leaving_atom": 84}, {"atoms": "Ge2–F7", "group": "F", "length_ang": 1.821, "bond_order": 0.54, "charge": -0.62, "hydrogen_bonds_accepted": 0, "angle_from_the_leaving_atom": 179}], "other_changing_bonds": [{"atoms": "O1–H25", "length_ang": 1.193, "bond_order": 0.43}, {"atoms": "O10–H25", "length_ang": 1.225, "bond_order": 0.4}]}], "net_reaction": {"about": "That bond's reaction with the neutral reagent, between separate molecules in the continuum with no explicit water, each at 1 mol/L but for water, which is pure. Against eight measured equilibria, ωB97M-V's net reactions are 28 kJ/mol (109%) too favourable for the four in which HF replaces a borate's OH, and 6 (47%) off on average for the rest. Against the NBS tables (Wagman et al., J. Phys. Chem. Ref. Data 11, Suppl. 2, 1982), ωB97M-V in SMD hydrates a lone HF 14 kJ/mol (43%) too weakly, and a water 4 kJ/mol (16%) too strongly, which by itself makes the side with HF too high.", "smiles": "F + [OH][Ge]([OH])([OH])[O][SiH3] >> O[SiH3] + [OH][Ge]([OH])([OH])[F]", "free_energy_at_25_C_kJ_per_mol": {"ωB97M-V": -21.6, "PBE0-D3(BJ)": -20.3, "r²SCAN-D4": -24.2, "LC-ωPBE-D3(BJ)": -19.8, "CCSD(T)": -17.1, "ωB97M-V in C-PCM": -17.2}, "energy_without_thermal_terms_by_ωB97M-V_kJ_per_mol": -16.5}, "other_saddles_or_held_points": {"about": "These are the structures' own B3LYP-D4 energies, with no thermal terms, above the reactants' complex. None is on the paths above.", "list": [{"between": ["the reactants' complex", "intermediate 3"], "is_a_saddle": true, "energy_kJ_per_mol": 28.3, "changing_bonds_ang": ["Ge–F 2.35", "O–H 1.44", "F–H 1.18", "O–H 1.17", "O–H 1.06"]}]}, "starts_in_the_search": 9787, "series": ["Ge–OSiH₃, with OH or F on the centre, in which what changes is the number of F groups on the centre", "Ge(OH)₃–OSiH₃ with each etchant"], "structures_ang": {"the separate cluster": ["O 1.865 -1.162 -1.121", "Ge 0.266 -0.451 -0.840", "O -0.191 0.815 -1.991", "O -1.086 -1.580 -1.021", "O 0.420 0.152 0.808", "Si -0.483 0.978 1.921", "H 1.944 -1.561 -2.004", "H 0.478 1.516 -2.065", "H -0.996 -2.368 -0.460", "H -0.630 2.396 1.510", "H 0.240 0.899 3.210", "H -1.827 0.366 2.054"], "the reactants' complex": ["O -0.383 0.995 -1.159", "Ge -1.344 -0.021 -0.030", "O -2.273 -1.261 -0.856", "O -0.170 -0.628 1.154", "O -2.491 0.973 0.845", "Si -2.594 2.518 1.435", "F 3.087 1.537 0.702", "O 2.098 0.267 -1.284", "O 1.365 1.254 2.304", "O -0.491 -3.047 -1.956", "O 1.546 -2.084 -0.426", "H -0.852 1.223 -1.980", "H -1.682 -1.929 -1.290", "H 0.490 -1.233 0.730", "H -1.316 2.904 2.085", "H -2.889 3.464 0.333", "H -3.694 2.531 2.424", "H 2.308 1.438 1.441", "H 1.988 -0.707 -0.977", "H 2.552 0.768 -0.535", "H 1.146 0.623 -1.326", "H 0.828 2.060 2.390", "H 0.755 0.559 1.927", "H -0.731 -3.980 -1.826", "H -0.375 -2.949 -2.915", "H 2.228 -2.734 -0.192", "H 0.896 -2.539 -1.020"], "saddle 1": ["O 0.862 -1.151 -0.524", "Ge 0.707 0.617 -0.739", "O 0.086 1.470 0.706", "O 1.922 1.440 -1.724", "O -0.735 0.740 -1.797", "Si -0.993 1.380 -3.306", "F 2.613 0.532 0.733", "O -1.727 -0.078 1.810", "O 0.079 -1.933 1.953", "O -2.841 -0.499 -0.428", "O 2.339 -0.719 2.711", "H 0.365 -1.612 -1.222", "H 0.806 1.670 1.329", "H 2.788 1.459 -1.285", "H -0.123 0.720 -4.308", "H -0.726 2.839 -3.307", "H -2.416 1.127 -3.629", "H 2.512 -0.069 1.659", "H -1.074 0.631 1.508", "H -1.130 -0.887 1.971", "H -2.270 -0.281 0.945", "H 0.347 -1.832 1.004", "H -0.114 -2.873 2.097", "H -2.184 -0.051 -1.010", "H -3.679 -0.030 -0.565", "H 3.070 -1.346 2.842", "H 1.515 -1.266 2.574"], "intermediate 1": ["O -1.045 1.617 -0.204", "Ge -0.400 1.011 1.393", "O -0.457 -0.784 1.719", "O 0.181 2.154 2.650", "O 1.313 0.860 0.680", "Si 2.714 1.600 1.139", "F -2.143 1.135 2.079", "O -0.111 -2.412 -0.191", "O -2.200 -1.950 -1.758", "O 1.471 -0.771 -1.405", "O -0.749 0.207 -2.289", "H -1.986 1.843 -0.107", "H -1.289 -1.005 2.172", "H -0.553 2.439 3.217", "H 3.111 1.232 2.521", "H 3.762 1.120 0.202", "H 2.626 3.077 1.035", "H -0.896 0.814 -1.456", "H -0.943 -2.350 -0.752", "H -0.261 -1.779 0.621", "H 0.609 -1.944 -0.730", "H -3.045 -1.787 -1.306", "H -2.398 -2.579 -2.472", "H 1.533 -0.137 -0.632", "H 2.353 -0.862 -1.799", "H 0.179 -0.177 -2.143", "H -1.376 -0.572 -2.184"], "saddle 2": ["O -0.685 -1.239 -0.694", "Ge 0.109 0.292 -1.219", "O 0.111 1.673 -0.045", "O 0.908 0.433 -2.807", "O 1.788 -0.357 -0.502", "Si 3.174 -0.797 -1.337", "F -1.512 0.932 -1.897", "O 1.724 -0.680 1.892", "O -0.871 -1.156 2.014", "O -1.771 1.267 1.691", "O -3.550 1.185 -0.121", "H -1.594 -1.275 -1.034", "H 0.975 1.762 0.391", "H 0.290 0.746 -3.487", "H 3.797 0.383 -1.974", "H 2.862 -1.830 -2.348", "H 4.086 -1.353 -0.310", "H -2.927 1.061 -0.874", "H 0.762 -0.877 2.100", "H 1.949 0.149 2.348", "H 1.778 -0.507 0.708", "H -0.894 -1.383 1.048", "H -1.281 -1.890 2.498", "H -0.999 1.537 1.080", "H -1.537 0.318 1.957", "H -4.118 0.398 -0.118", "H -2.576 1.207 1.039"], "intermediate 2": ["O -0.881 1.228 0.690", "Ge -0.731 0.448 -0.929", "O -0.096 -1.231 -0.977", "O -0.981 1.392 -2.415", "O 1.162 1.080 -1.051", "Si 1.910 1.939 -2.307", "F -2.486 -0.125 -0.825", "O -3.061 -1.734 1.313", "O 1.001 -1.788 1.469", "O -1.081 -0.647 2.490", "O 2.521 0.427 0.958", "H -0.136 1.822 0.880", "H -0.829 -1.863 -1.071", "H -1.892 1.317 -2.742", "H 3.331 2.022 -1.900", "H 1.319 3.287 -2.409", "H 1.770 1.185 -3.567", "H -3.019 -1.192 0.495", "H -1.908 -1.142 2.110", "H -3.928 -1.547 1.708", "H 1.759 0.805 -0.229", "H 1.290 -2.695 1.656", "H 0.671 -1.772 0.536", "H -0.265 -1.195 2.221", "H -1.012 0.177 1.901", "H 3.445 0.229 0.739", "H 2.124 -0.428 1.255"], "saddle 3": ["O -0.093 1.728 -0.926", "Ge -0.441 0.608 -2.248", "O 0.638 -0.800 -2.178", "O -2.117 0.362 -2.731", "O -1.623 -0.810 -0.276", "Si -1.120 -2.329 0.173", "F 0.151 1.518 -3.642", "O 1.990 1.269 0.603", "O 0.685 1.003 2.860", "O -1.569 1.354 1.286", "O 2.677 -0.954 -0.368", "H 1.243 1.511 -0.035", "H 0.742 -1.242 -3.038", "H -2.551 -0.175 -2.041", "H 0.255 -2.300 0.729", "H -1.166 -3.167 -1.043", "H -2.038 -2.878 1.203", "H 1.549 1.150 1.507", "H 2.324 0.334 0.276", "H -0.878 1.292 1.985", "H -1.737 -0.115 0.421", "H 0.926 1.633 3.560", "H 0.745 0.124 3.272", "H -2.303 1.871 1.650", "H -0.748 1.703 -0.176", "H 2.485 -1.688 0.238", "H 1.974 -1.002 -1.061"], "the products' complex": ["O 1.119 -0.083 1.290", "Ge 1.477 1.413 0.406", "O 0.983 1.378 -1.283", "O 0.760 2.872 1.068", "O -1.535 -0.019 1.537", "Si -2.450 0.827 2.637", "F 3.231 1.495 0.478", "O 1.332 -2.103 -0.419", "O -1.026 -2.377 -1.244", "O 2.352 -0.724 -2.410", "O -1.617 0.280 -1.132", "H 0.142 -0.115 1.506", "H 1.468 0.673 -1.783", "H 0.801 2.914 2.038", "H -3.879 0.439 2.534", "H -1.918 0.467 3.970", "H -2.328 2.289 2.416", "H -0.783 0.761 -1.335", "H 0.341 -2.265 -0.732", "H 1.287 -1.406 0.308", "H 1.792 -1.648 -1.195", "H -1.602 -2.848 -0.621", "H -1.355 -1.442 -1.260", "H -1.685 0.126 0.564", "H 2.100 -1.032 -3.296", "H 3.317 -0.611 -2.437", "H -2.326 0.741 -1.606"], "intermediate 3": ["O -1.450 -0.739 0.325", "Ge -0.157 -0.626 1.583", "O -0.319 0.549 2.914", "O 0.637 0.874 0.555", "O 1.363 -1.494 1.273", "Si 1.853 -3.032 1.636", "F -0.887 -2.014 2.550", "O 1.667 0.033 -1.799", "O -1.007 2.888 0.015", "O -1.834 2.017 -2.469", "O -0.924 -0.323 -2.151", "H -2.064 -1.468 0.515", "H -0.745 0.129 3.679", "H 0.023 1.643 0.359", "H 0.944 -4.041 1.039", "H 3.205 -3.183 1.048", "H 1.929 -3.244 3.101", "H 1.070 0.603 -0.298", "H 0.077 -0.245 -2.152", "H 2.239 -0.750 -1.744", "H 2.133 0.665 -2.372", "H -0.582 3.759 0.074", "H -1.746 2.923 0.645", "H -1.405 2.519 -3.180", "H -1.558 2.454 -1.626", "H -1.295 0.632 -2.342", "H -1.169 -0.529 -1.178"], "intermediate 4": ["O -1.249 0.804 0.638", "Ge -1.303 -0.030 -1.012", "O -0.792 -1.743 -1.024", "O -1.558 0.988 -2.440", "O 0.613 0.451 -1.262", "Si 1.304 1.500 -2.411", "F -3.060 -0.414 -0.749", "O 0.822 2.081 1.361", "O 0.430 -2.262 1.421", "O -1.523 -0.757 2.573", "O 2.090 -0.277 0.672", "H -0.408 1.360 0.899", "H -1.574 -2.321 -1.029", "H -2.498 1.049 -2.680", "H 0.725 2.848 -2.265", "H 1.088 0.948 -3.761", "H 2.741 1.505 -2.064", "H 0.753 2.349 2.291", "H 1.485 1.358 1.337", "H -2.377 -1.215 2.611", "H 1.247 0.114 -0.513", "H 0.692 -3.176 1.611", "H 0.023 -2.268 0.524", "H -0.857 -1.440 2.307", "H -1.447 0.163 1.456", "H 2.998 -0.541 0.459", "H 1.635 -1.075 1.049"], "saddle 4": ["O -1.147 0.813 0.630", "Ge -1.224 0.049 -1.051", "O -0.880 -1.727 -1.108", "O -1.674 1.044 -2.470", "O 0.597 0.419 -1.362", "Si 1.315 1.273 -2.587", "F -3.009 -0.307 -0.691", "O 0.381 -2.308 1.227", "O 1.187 1.783 1.805", "O -1.358 -0.759 2.455", "O 1.994 -0.375 0.589", "H -0.299 1.267 0.848", "H -1.718 -2.216 -1.079", "H -2.638 1.058 -2.585", "H 0.897 2.696 -2.580", "H 1.020 0.677 -3.912", "H 2.775 1.199 -2.334", "H 0.654 -3.220 1.411", "H -0.062 -2.300 0.337", "H -0.740 -1.486 2.142", "H 1.481 -0.093 -0.272", "H 1.050 1.831 2.766", "H 1.682 2.585 1.570", "H -2.249 -1.145 2.519", "H -1.327 0.020 1.583", "H 1.480 -1.176 0.941", "H 1.811 0.400 1.208"], "saddle 5": ["O -1.281 0.778 0.640", "Ge -1.319 -0.030 -0.997", "O -0.802 -1.746 -1.029", "O -1.555 0.976 -2.442", "O 0.616 0.442 -1.255", "Si 1.304 1.506 -2.387", "F -3.081 -0.435 -0.779", "O 0.835 2.126 1.333", "O 0.388 -2.274 1.412", "O -1.431 -0.724 2.523", "O 2.087 -0.286 0.696", "H -0.466 1.347 0.858", "H -1.584 -2.323 -1.054", "H -2.494 1.047 -2.682", "H 0.718 2.850 -2.234", "H 1.100 0.967 -3.744", "H 2.742 1.520 -2.036", "H 0.773 2.410 2.259", "H 1.479 1.387 1.325", "H -2.301 -1.152 2.592", "H 1.242 0.107 -0.506", "H 0.602 -3.195 1.629", "H -0.003 -2.277 0.505", "H -0.777 -1.434 2.246", "H -1.420 0.050 1.574", "H 2.997 -0.552 0.487", "H 1.632 -1.085 1.066"]}, "run_times": ["search by a learned potential (OrbMol-v2) plus a model of solvation (27 atoms): 948 s on 32 vCPUs (AMD EPYC).", "convergence of saddles, with the descents to their ends, by B3LYP-D4 in C-PCM water, in PySCF, 7 runs (27 atoms): 479 to 1,490 s each on 8 vCPUs (AMD EPYC, Intel Xeon).", "relaxation of the lowest candidates by B3LYP-D4 in C-PCM water, in PySCF, 7 runs (27 atoms): 262 to 667 s each on 8 vCPUs (AMD EPYC, Intel Xeon).", "vibrations by B3LYP-D4 in C-PCM water, in PySCF, 12 runs (27 atoms): 957 to 2,664 s each on 16 vCPUs (AMD EPYC, Intel Xeon).", "def2-TZVPD single points in PySCF, in four functionals in SMD water, and in ωB97M-V also in C-PCM and a vacuum, 20 runs (2 to 27 atoms): 11 to 1,304 s each on 4 vCPUs (AMD EPYC, Intel Xeon).", "search by a learned potential (OrbMol-v2) plus a model of solvation, 3 runs (12 to 15 atoms): 72 to 392 s each on 16 vCPUs (AMD EPYC, Intel Xeon).", "relaxation of the lowest candidates by B3LYP-D4 in C-PCM water, in PySCF, 9 runs (2 to 15 atoms): 12 to 307 s each on 4 vCPUs (AMD EPYC, Intel Xeon).", "vibrations by B3LYP-D4 in C-PCM water, in PySCF, 5 runs (2 to 15 atoms): 7 to 311 s each on 4 vCPUs (AMD EPYC).", "search by a learned potential (OrbMol-v2) plus a model of solvation, 3 runs (2 to 8 atoms): 11 to 182 s each on 4 vCPUs (AMD EPYC)."]}